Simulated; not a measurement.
{"material": "amorphous SiO₂/largely crystalline HfO₂ with an oxide layer of 50% Lu and 50% Pa", "family": "dipole layers between amorphous silica and largely crystalline hafnia", "design": {"dopant": "Lu", "codopant": "Pa", "share": 50}, "added_cations_1e14_per_cm2": {"Lu": 3.63, "Pa": 3.63}, "method": "Learned potentials made this structure. NEP89 quenched the two films, and PET-MAD relaxed them, and then, with every mass set to 25 u, melted the middle of the stack at 5000 K, held it at 3200 K for 4.5 ps, cooled it to 1400 K in 9 ps and then to 100 K, and relaxed it. r²SCAN at 500 eV (PAW, Γ point, dipole correction) then relaxed it for up to 12 steps, towards 0.12 eV/Å. Atoms tagged 0 stayed where the potentials put them, and those tagged 2 moved as one body. The undoped stacks' and crystalline oxides' values were calculated beforehand in the DFT code, with the same PAW files. A threshold shift is the vacuum step of a blank, which is the same stack with a layer of HfO₂, less this stack's.", "check_against_measurements": "This method missed its check: for six elements, differences between mean shifts were 0.32 V off, where 0.25 was allowed and predicting no change gives 0.44. That supports a large change's direction, and not its size. The other quantities are unchecked. No measured shift was compared for Lu. No measured shift was compared for Pa.", "limits": "There is no silicon channel, gate metal or fixed charge, and the layer was put at the interface by hand. The potentials have no explicit long-range electrostatics. PET-MAD's energies favour large dipoles more than r²SCAN's do, so it probably exaggerates differences between layers. The slab's free faces can set its gap. The melt's height is fixed by an assumed volume for each oxide, which the added thickness mostly repeats.", "note": "This is one small glass. Its step scatters from glass to glass by 0.6 to 1.2 V, depending on the layer, so only the mean of many is a prediction. A state's shares are as the DFT code divides it among the atoms, and another division would give other shares.", "zero_of_the_shifts": "The blank only adds HfO₂ to HfO₂, which should shift nothing, yet its vacuum step lies 0.26 ± 0.05 V from that of the stack with no layer, for an unknown cause. So the zero of these shifts is unsure by about that much, and those from the blank were mostly more negative than the measured ones.", "threshold_shift_of_all_cells_V": {"mean": 0.011, "standard_error": 0.061, "cells": 128, "mean_from_the_stack_with_no_layer": 0.276}, "r2SCAN": {"vacuum_step_hafnia_less_silica_eV": -1.571, "slab_gap_eV": 2.997, "highest_filled_state_shares": {"O": 0.78, "Si": 0.0, "Hf": 0.01, "Pa": 0.17, "Lu": 0.03}, "lowest_empty_state_shares": {"O": 0.1, "Si": 0.0, "Hf": 0.01, "Pa": 0.9, "Lu": 0.0}, "threshold_shift_V": -0.125, "largest_force_left_eV_per_angstrom": 0.186, "dopants": {"Lu": {"effective_coordination_number": 6.34, "oxygen_bond_angstrom": 2.237, "share_of_its_oxygens_on_Si": 0.32, "share_of_its_oxygens_on_Hf": 0.6}, "Pa": {"effective_coordination_number": 5.48, "oxygen_bond_angstrom": 2.185, "share_of_its_oxygens_on_Si": 0.32, "share_of_its_oxygens_on_Hf": 0.5}}, "Si_O_Si_bridges": 41, "oxygens_on_one_Si": 14, "O_O_bonds": 0}, "structure_from_the_learned_potentials": {"cell_angstrom": [10.5, 10.5, 29.0], "elements": "O O O O O Si Si O O O O O O O Si O O Si O O O Si Si Si Si O O Si O O O Si O Si O O O O O O O Si O O O Si O Si O O Si Si O O Si O Si O O Si Si O O O Si O Si O O Si O Si O O O O Hf Hf O Hf Hf O O O O O O O O Hf O O Hf Hf O Hf O Hf Hf O O O Hf O Hf Hf O Hf O Hf O O O O Hf O Hf Hf O Hf O Hf O Hf O O O O O O O O O O O O O O O Hf Hf Hf O O O O O O O O Pa O Pa O O Pa O Lu Lu O Lu O Lu O Pa O O O", "tags": "000100001100000111100001011101001111100100100110101111101101001110011110211212212211111222212122211111211222112122121222111211122212112221212112111111111111111111111111", "positions_angstrom": [[8.595, 2.858, 5.048], [7.49, 2.323, 7.358], [4.572, 2.184, 7.642], [4.256, 6.624, 11.965], [8.938, 7.068, 8.299], [7.246, 3.088, 5.949], [4.482, 1.883, 6.053], [7.182, 4.684, 6.231], [7.607, 3.622, 11.768], [3.617, 0.797, 9.528], [0.291, 10.341, 7.712], [3.583, 8.041, 5.596], [9.866, 8.601, 6.006], [5.073, 6.066, 6.16], [10.054, 2.414, 5.65], [10.034, 4.64, 11.355], [2.434, 1.07, 15.44], [5.03, 1.436, 9.019], [4.35, 4.021, 12.057], [5.875, 2.416, 5.369], [7.478, 7.368, 6.197], [3.532, 6.531, 6.2], [8.811, 2.454, 8.28], [3.85, 7.573, 13.213], [6.568, 6.095, 6.734], [8.681, 3.705, 9.285], [4.48, 8.769, 9.89], [2.863, 1.686, 13.982], [2.935, 6.519, 7.72], [3.475, 5.025, 9.773], [10.207, 0.818, 5.312], [3.209, 9.513, 6.183], [8.279, 3.289, 15.052], [9.854, 8.722, 11.582], [2.07, 9.608, 10.457], [1.979, 5.436, 11.852], [9.032, 1.153, 9.194], [2.65, 5.409, 5.386], [6.499, 6.269, 8.355], [5.634, 2.39, 10.144], [4.184, 0.282, 5.808], [2.167, 3.931, 5.927], [0.996, 5.728, 9.431], [8.343, 9.506, 7.825], [10.048, 2.59, 7.26], [7.632, 6.902, 9.314], [5.602, 4.059, 14.6], [9.527, 10.202, 8.722], [7.956, 5.911, 10.516], [0.786, 3.398, 5.224], [3.546, 5.24, 11.39], [1.95, 9.882, 12.073], [9.746, 9.35, 10.074], [6.014, 0.119, 8.894], [0.62, 5.791, 11.026], [2.064, 4.099, 7.561], [3.276, 9.721, 9.365], [5.62, 4.37, 18.552], [1.741, 9.798, 5.588], [8.543, 4.409, 10.746], [8.673, 8.107, 7.03], [3.147, 9.31, 7.786], [8.557, 8.72, 12.514], [2.769, 0.758, 17.966], [5.952, 9.46, 10.069], [3.262, 2.797, 5.522], [2.335, 5.307, 8.632], [7.063, 8.29, 9.911], [6.014, 10.15, 11.521], [6.822, 3.773, 15.603], [7.687, 8.006, 17.729], [0.245, 10.005, 6.122], [4.016, 2.623, 23.886], [0.272, 4.598, 18.206], [10.489, 7.852, 18.321], [1.575, 2.623, 23.946], [6.424, 9.578, 18.502], [2.724, 4.372, 23.521], [9.224, 7.872, 21.932], [9.09, 7.75, 19.754], [0.136, 6.121, 22.422], [9.265, 9.627, 23.882], [5.151, 9.635, 20.209], [7.564, 7.618, 14.843], [4.886, 6.087, 16.497], [7.986, 5.944, 19.319], [2.742, 6.103, 19.28], [9.264, 2.626, 23.884], [6.823, 2.624, 23.939], [2.723, 0.872, 23.52], [6.504, 0.874, 22.121], [5.121, 6.197, 20.321], [7.97, 4.374, 23.513], [6.616, 2.579, 18.686], [1.575, 9.62, 23.945], [0.138, 2.624, 22.416], [9.227, 0.88, 21.928], [9.198, 0.9, 19.842], [3.799, 0.835, 19.77], [8.545, 3.35, 17.946], [2.621, 3.302, 14.103], [4.499, 1.429, 14.005], [2.723, 7.871, 23.522], [2.796, 8.717, 12.807], [4.045, 4.44, 19.854], [5.386, 6.124, 22.412], [6.5, 4.374, 22.122], [7.971, 7.873, 23.514], [6.428, 2.454, 16.532], [3.659, 4.657, 15.17], [3.976, 0.874, 21.934], [7.872, 2.554, 20.195], [6.824, 6.125, 23.938], [4.017, 9.626, 23.892], [6.422, 6.185, 17.996], [3.975, 7.878, 21.935], [3.796, 7.832, 19.846], [7.973, 0.874, 23.512], [1.252, 0.873, 22.13], [0.139, 9.622, 22.415], [3.757, 3.133, 16.659], [9.362, 4.271, 19.762], [10.402, 9.714, 20.206], [5.386, 2.624, 22.413], [2.535, 8.028, 17.188], [7.975, 10.302, 15.363], [10.422, 2.598, 20.32], [1.25, 4.375, 22.135], [1.577, 6.122, 23.952], [4.019, 6.124, 23.888], [7.874, 9.446, 19.914], [6.824, 9.625, 23.94], [5.331, 9.601, 16.526], [10.48, 1.13, 18.168], [9.221, 4.38, 21.929], [3.973, 4.378, 21.932], [9.265, 6.123, 23.893], [7.096, 1.256, 13.304], [1.252, 7.868, 22.133], [4.279, 7.91, 16.102], [5.385, 9.625, 22.416], [1.32, 6.361, 17.716], [2.737, 2.939, 19.361], [6.502, 7.875, 22.123], [10.324, 6.514, 16.1], [2.673, 9.514, 19.822], [7.837, 0.726, 18.138], [3.303, 6.644, 14.476], [0.402, 9.646, 12.435], [0.034, 7.242, 11.409], [9.059, 8.301, 15.749], [0.139, 2.712, 15.975], [5.882, 2.441, 12.303], [5.333, 0.941, 18.424], [2.127, 5.005, 16.48], [1.806, 2.678, 17.385], [5.086, 2.602, 20.302], [9.492, 4.574, 16.35], [4.569, 1.098, 16.218], [10.307, 6.102, 20.356], [6.851, 9.549, 13.37], [10.339, 9.837, 16.33], [1.144, 9.718, 18.254], [2.324, 0.867, 12.663], [8.995, 1.328, 16.318], [5.149, 7.849, 18.316], [7.307, 5.128, 16.454], [4.997, 8.379, 14.07]]}, "structure_after_r2SCAN": {"cell_angstrom": [10.5, 10.5, 29.0], "elements": "O O O O O Si Si O O O O O O O Si O O Si O O O Si Si Si Si O O Si O O O Si O Si O O O O O O O Si O O O Si O Si O O Si Si O O Si O Si O O Si Si O O O Si O Si O O Si O Si O O O O Hf Hf O Hf Hf O O O O O O O O Hf O O Hf Hf O Hf O Hf Hf O O O Hf O Hf Hf O Hf O Hf O O O O Hf O Hf Hf O Hf O Hf O Hf O O O O O O O O O O O O O O O Hf Hf Hf O O O O O O O O Pa O Pa O O Pa O Lu Lu O Lu O Lu O Pa O O O", "tags": "000100001100000111100001011101001111100100100110101111101101001110011110211212212211111222212122211111211222112122121222111211122212112221212112111111111111111111111111", "positions_angstrom": [[8.595, 2.858, 5.048], [7.49, 2.323, 7.358], [4.572, 2.184, 7.642], [4.22, 6.66, 11.49], [8.938, 7.068, 8.299], [7.246, 3.088, 5.949], [4.482, 1.883, 6.053], [7.182, 4.684, 6.231], [7.8, 3.451, 11.634], [3.599, 0.789, 9.523], [0.291, 10.341, 7.712], [3.583, 8.041, 5.596], [9.866, 8.601, 6.006], [5.073, 6.066, 6.16], [10.054, 2.414, 5.65], [10.093, 4.644, 11.339], [2.836, 0.746, 15.098], [4.994, 1.444, 8.999], [4.412, 4.181, 12.29], [5.875, 2.416, 5.369], [7.478, 7.368, 6.197], [3.532, 6.531, 6.2], [8.811, 2.454, 8.28], [3.954, 7.49, 12.836], [6.568, 6.095, 6.734], [8.752, 3.767, 9.201], [4.563, 8.877, 9.952], [3.066, 1.483, 13.672], [2.935, 6.519, 7.72], [3.442, 4.81, 9.735], [10.207, 0.818, 5.312], [3.209, 9.513, 6.183], [8.897, 2.945, 14.456], [9.929, 8.674, 11.524], [2.067, 9.458, 10.351], [2.026, 5.358, 11.847], [9.017, 1.153, 9.214], [2.65, 5.409, 5.386], [6.499, 6.269, 8.355], [5.571, 2.445, 10.112], [4.184, 0.282, 5.808], [2.167, 3.931, 5.927], [1.025, 5.782, 9.429], [8.343, 9.506, 7.825], [10.048, 2.59, 7.26], [7.638, 6.891, 9.309], [6.197, 3.707, 14.052], [9.527, 10.202, 8.722], [7.979, 5.894, 10.516], [0.786, 3.398, 5.224], [3.575, 5.156, 11.319], [1.984, 9.765, 11.948], [9.76, 9.317, 10.048], [6.033, 0.172, 8.849], [0.699, 5.772, 11.024], [2.064, 4.099, 7.561], [3.309, 9.706, 9.343], [6.323, 4.084, 17.909], [1.741, 9.798, 5.588], [8.635, 4.413, 10.677], [8.673, 8.107, 7.03], [3.147, 9.31, 7.786], [8.682, 8.559, 12.495], [3.482, 0.552, 17.382], [6.054, 9.524, 10.032], [3.262, 2.797, 5.522], [2.335, 5.307, 8.632], [7.096, 8.292, 9.905], [6.306, 10.293, 11.432], [7.447, 3.419, 15.026], [8.451, 7.721, 17.232], [0.245, 10.005, 6.122], [4.74, 2.344, 23.194], [0.905, 4.253, 17.549], [11.168, 7.638, 17.673], [2.299, 2.343, 23.254], [7.187, 9.316, 17.899], [3.448, 4.093, 22.829], [9.948, 7.592, 21.24], [9.761, 7.463, 19.065], [0.86, 5.842, 21.73], [9.989, 9.348, 23.19], [5.868, 9.322, 19.542], [7.784, 7.376, 14.683], [5.475, 5.75, 15.876], [8.68, 5.625, 18.654], [3.418, 5.812, 18.703], [9.988, 2.347, 23.193], [7.547, 2.345, 23.247], [3.447, 0.592, 22.828], [7.228, 0.595, 21.429], [5.848, 5.955, 19.594], [8.694, 4.094, 22.821], [7.296, 2.286, 18.085], [2.298, 9.341, 23.253], [0.861, 2.344, 21.724], [9.951, 0.601, 21.236], [9.93, 0.633, 19.175], [4.504, 0.54, 19.121], [9.184, 3.056, 17.311], [2.781, 3.043, 13.948], [4.683, 1.252, 13.512], [3.447, 7.591, 22.83], [2.79, 8.61, 12.738], [4.728, 4.176, 19.175], [6.11, 5.845, 21.72], [7.224, 4.095, 21.43], [8.695, 7.594, 22.822], [7.041, 2.148, 15.983], [4.236, 4.423, 14.507], [4.7, 0.595, 21.242], [8.578, 2.299, 19.588], [7.548, 5.845, 23.246], [4.741, 9.347, 23.2], [7.083, 5.89, 17.337], [4.699, 7.599, 21.243], [4.484, 7.571, 19.128], [8.697, 0.595, 22.82], [1.976, 0.594, 21.438], [0.863, 9.342, 21.723], [4.4, 2.899, 16.039], [10.003, 3.962, 19.095], [11.13, 9.473, 19.52], [6.11, 2.344, 21.721], [3.234, 7.741, 16.761], [8.499, 9.927, 15.024], [11.14, 2.315, 19.636], [1.974, 4.095, 21.443], [2.3, 5.842, 23.261], [4.743, 5.845, 23.197], [8.577, 9.2, 19.324], [7.548, 9.345, 23.248], [5.952, 9.38, 15.722], [11.153, 0.863, 17.457], [9.945, 4.1, 21.238], [4.696, 4.098, 21.24], [9.989, 5.844, 23.201], [7.268, 1.101, 13.42], [1.976, 7.589, 21.441], [4.89, 7.605, 15.574], [6.109, 9.345, 21.724], [1.9, 6.056, 17.259], [3.391, 2.74, 18.706], [7.226, 7.596, 21.431], [10.85, 6.245, 15.542], [3.378, 9.248, 19.175], [8.536, 0.474, 17.557], [3.678, 6.458, 14.092], [0.436, 9.639, 12.375], [0.164, 7.228, 11.438], [9.568, 7.969, 15.124], [0.69, 2.427, 15.39], [6.208, 2.155, 12.124], [6.038, 0.615, 17.796], [2.76, 4.758, 15.984], [2.443, 2.527, 16.742], [5.776, 2.317, 19.631], [10.104, 4.281, 15.693], [5.122, 0.849, 15.715], [11.056, 5.829, 19.61], [7.012, 9.419, 13.419], [10.877, 9.526, 15.656], [1.85, 9.478, 17.544], [2.394, 0.769, 12.385], [9.663, 1.012, 15.694], [5.864, 7.622, 17.582], [7.938, 4.806, 15.81], [5.218, 8.237, 13.513]]}, "run_times": ["melt and quench of 2 cells with the learned potential PET-MAD, 64 runs (168 atoms): 2,762 to 5,632 s each on 4 vCPUs (AMD EPYC, Intel Xeon).", "r²SCAN relaxation, 128 runs (168 atoms): 359 to 2,607 s each on 16 vCPUs (AMD EPYC, Intel Xeon).", "HSE06 single point, 4 runs (168 atoms): 468 to 1,078 s each on 16 vCPUs (AMD EPYC, Intel Xeon)."]}